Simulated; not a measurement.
{"formula": "Ba2CdRuO6", "space_group": "C2/m", "property": "electric field gradients and quadrupole couplings", "method": {"name": "r²SCAN", "program": "dft", "known_error": "In our tests on 74 crystals, none a known magnet or with a U, 83 quadrupole couplings lay typically 10% from the measured ones, but small ones can be far off, and in four salts with nearly degenerate d orbitals Fe's Mössbauer splittings were mostly 1.6 to 3 times too large."}, "notes": ["The gradients are for atoms at rest. Vzz is the tensor's principal value of largest size. A coupling is the size of eQVzz/h, for the isotope's tabulated quadrupole moment Q (Stone, IAEA, INDC(NDS)-0833, 2021). A site's number counts its element's sites in the structure's order.", "The gradients are those of the magnetic state, whose order, uneven filling of the orbitals or slight distortion can give a site a gradient or an asymmetry that the structure's symmetry forbids. Where it makes a site's atoms differ, the largest is given. An NQR line leaves out the hyperfine field of that order, which would split it.", "The remaining notes are on the crystal's structure and ground state.", "Without a U, r²SCAN can turn an insulating oxide or halide with moments into a metal.", "r²SCAN can give a metal moments that are too large, or that the real one lacks, and can choose the wrong order."], "caution": "Some of these results are doubtful; see the notes after them.", "values": {"sites": {"Ba": {"Vzz_1e21_V_per_m2": -0.76, "asymmetry": 0.87, "isotope": "137Ba", "quadrupole_coupling_size_MHz": 4.33, "highest_NQR_line_MHz": 2.42}, "Cd": {"Vzz_1e21_V_per_m2": 0.26, "asymmetry": 0.25}, "Ru": {"Vzz_1e21_V_per_m2": 0.37, "asymmetry": 0.52, "isotope": "101Ru", "quadrupole_coupling_size_MHz": 4.11, "highest_NQR_line_MHz": 1.18}, "O1": {"Vzz_1e21_V_per_m2": 6.62, "asymmetry": 0.0, "Vzz_axis": "towards a neighbouring Ru", "isotope": "17O", "quadrupole_coupling_size_MHz": 4.1, "highest_NQR_line_MHz": 1.23}, "O2": {"Vzz_1e21_V_per_m2": 6.7, "asymmetry": 0.03, "Vzz_axis": "towards a neighbouring Ru", "isotope": "17O", "quadrupole_coupling_size_MHz": 4.15, "highest_NQR_line_MHz": 1.24}}}, "structure": {"cell": {"a": 10.166, "b": 5.866, "c": 5.889, "beta": 125.35}, "sites": [["Ba", "4i", 0.25, 0, 0.7496], ["Cd", "2a", 0, 0, 0], ["Ru", "2d", 0, 0.5, 0.5], ["O", "4i", 0.2699, 0, 0.2426], ["O", "8j", 0.014, 0.2693, 0.2843]], "relaxed_in": "r²SCAN", "starting_structure": "a calculated one from the Alexandria database"}, "ground_state": {"method": "r²SCAN", "program": "dft", "energy_above_hull_meV_per_atom": 6, "magnetic_order": "ferromagnetic"}, "notes_on_the_results": {"notes": ["By Löwdin's projections, O1's p orbital along the axis of Vzz holds 1.57 electrons, and the two across it 1.69 each on average; O2's p orbital along the axis of Vzz holds 1.57 electrons, and the two across it 1.69 each on average. These counts move charge from anions to cations, so they compare only between sites with like neighbours, and to about 0.03 electron. In our tests an imbalance of under 0.2 electron followed the gradient poorly.", "At Ba, Cd and Ru, a coarser mesh of k-points may change the gradient by up to a quarter, or by 0.04 × 10²¹ V/m² where it is small.", "Where the asymmetry is near 1, Vzz's sign and axis say little.", "The remaining notes are on the crystal's structure and ground state.", "The ground state leaves out spin–orbit coupling, which is strong on Ru, and can change or remove the moments, and with them the order and any gap."]}, "run_times": {"this_property": ["r²SCAN single point with electric field gradients, 2 runs (10 atoms, spin-polarised): 54 s (11×11×11 k-mesh) and 1.8 min (14×14×14 k-mesh) on 16 vCPUs (Intel Xeon).", "r²SCAN single point (10 atoms, 576 k-points, spin-polarised): 36 s on 16 vCPUs (Intel Xeon).", "Together these used 53 vCPU-minutes."]}}